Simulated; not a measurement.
{"fragment": "Al(CH3CH(CH2)CH3)2F", "formula": "AlC8H18F", "abbreviations": {"CH3CH(CH2)CH3": "isobutyl, C4H9"}, "face": "CoAl(110)", "about": "Part of a network of reactions for the thermal atomic layer deposition of CoAl on itself. The slab was cut from the crystal at rev-vdW-DF2's lattice (a = 2.839 Å), and is 6.2 Å thick, with its lowest 50% of atoms held and Al and Co outermost. It's the face that NiAl and RhAl have lowest in rev-vdW-DF2, and its surface energy is 5% above that of CoAl's own lowest, (210), at the middle of the film's range of chemical potentials. In rev-vdW-DF2's tests of this slab with Cl, CO and an adatom, a finer k-mesh than the energies' moved an energy of adsorption by up to 0.02 eV (0.8%), a wider cell (where the site was the same) by 0.006 eV (0.3%), and more held layers by 0.04 eV (1.9%), where the percentages are of those energies' mean size. The clean slab has no moment in rev-vdW-DF2, but r²SCAN+rVV10 has a magnetic state that is 41 meV an atom lower, which isn't used.", "method": "Plane-wave PAW DFT. rev-vdW-DF2 made the structures and vibrations, from starts that learned potentials proposed, and r²SCAN+rVV10, optB88-vdW and RPBE are single points on those structures. optB88-vdW is close kin to rev-vdW-DF2, so their agreement shows little, and RPBE has no dispersion, so it binds large fragments too weakly. A star marks what is adsorbed. Each fragment is alone in its cell on a clean face, where a film that grows is crowded and rough. Energies are electronic, with no zero-point energy unless they say so. The slab is Al56Co56, with its lowest 56 atoms held, in a cell of 1.60 nm² by 25 Å, with a dipole correction. Its k-mesh is 2×2 shifted for structures and 2×2 shifted for energies, which are extrapolated from a Gaussian smearing of 0.2 eV. Each energy had a search for lower electronic states. rev-vdW-DF2's also tested for a magnet, and the other methods have spin only where it found one. Free molecules and solids were relaxed in rev-vdW-DF2 too, in cells and meshes of their own, and each method has one cutoff for them and the slab. Atoms count as bonded within 1.22 times the sum of their covalent radii plus 0.1 Å, and hollows of different stacking aren't told apart. Wavenumbers are with the slab held still, so by the reduced mass the stretch of a bond to one of its atoms is too low, by up to about half where that atom is much the lighter.", "search": "The learned potential PET-MAD relaxed 112 starts, which were made by docking it at random sites. It then tried 96 changes to the lowest. Another learned potential relaxed 144 more starts. DFT relaxed 4 of the proposed structures.", "known_errors": ["Against 9 binding energies of H, O and small molecules on Ru, Rh and Ir, derived from measurements, the mean absolute error was 0.33 eV (29% of the mean size) in rev-vdW-DF2, 0.49 (43%) in r²SCAN+rVV10, 0.33 (29%) in optB88-vdW and 0.29 (25%) in RPBE. In rev-vdW-DF2, all of them were too strong. RPBE's error is mostly that of NH₃ and two alkanes, which it binds too weakly or not at all. In rev-vdW-DF2, 7 differences between them of over 0.2 eV (0.61 on average) were 25% off, and 100% had the right sign. So rev-vdW-DF2 missed our pass mark (0.2 eV and 25%, with differences under 50% off and 85% right in sign). Trends between faces are barely tested. No measured case had a halogen, a precursor or a large ligand, or was on Mo or a compound.", "In all 26 whole reactions that were checked against tabulated enthalpies (of metal halides, carbonyls and RuO₄), all four methods put the way from the gaseous precursor to the film too far uphill, by a mean 1.6 to 1.9 eV a molecule (47% to 57% of the mean size). Their spread doesn't show this error, and how it's shared among the steps is unknown.", "A random 75 early fragments were searched again, about three times as hard and from another seed. In rev-vdW-DF2 that found a state over 0.1 eV lower (3% of a mean formation energy) in 6 of them, by at most 0.8 eV. The larger ones among them had had about 50 to 65 starts on PET-MAD, where later ones have 112."], "first_starts_that_became_something_else_on_PET-MAD": {"Al(CH3CH(CH2)CH3)F* + CH3CH(CH2)CH3*": 4}, "adsorption_energy_eV": {"reaction": "Al(CH3CH(CH2)CH3)2F(g) → Al(CH3CH(CH2)CH3)2F*", "rev-vdW-DF2": -1.99, "r²SCAN+rVV10": -2.25, "optB88-vdW": -2.1, "RPBE": -0.15, "range": "2.10 eV, 129% of their mean size (0.26 eV without RPBE)", "signs": "agree"}, "formation_energy_eV": {"reaction": "Al(solid) + 8 CH4(g) + HF(g) → Al(CH3CH(CH2)CH3)2F* + 7.5 H2(g)", "rev-vdW-DF2": 1.8, "r²SCAN+rVV10": 2.18, "optB88-vdW": 1.44, "RPBE": 4.89, "range": "3.45 eV, 134% of their mean size (0.74 eV without RPBE)", "signs": "agree"}, "desorption": {"about": "Whole, by detailed balance with an ideal gas, assuming that every collision sticks with no barrier, on 15 sites a nm². It may react sooner. The adsorbate's atoms vibrate harmonically on a rigid slab, with imaginary modes and those under 50 cm⁻¹ raised to that, which understates the entropy of what is loosely bound.", "°C": [200, 300, 400], "rev-vdW-DF2_zero_point_change_on_adsorbing_eV": -0.09, "free_energy_of_adsorption_at_10_Pa_eV": {"rev-vdW-DF2": [-0.53, -0.21, 0.1], "r²SCAN+rVV10": [-0.78, -0.46, -0.15], "optB88-vdW": [-0.63, -0.31, 0.0]}, "log10_rate_constant_per_s": {"rev-vdW-DF2": [-1.8, 1.9, 4.5], "r²SCAN+rVV10": [-4.5, -0.3, 2.6], "optB88-vdW": [-2.9, 1.0, 3.7], "range": [2.7, 2.2, 1.9]}, "unbound_at_this_structure_or_too_weakly_bound_for_a_rate_in": ["RPBE"]}, "in_rev-vdW-DF2": {"bonded": "Al to 1 Al and 1 Co; F to 1 Al", "bonds_to_the_slab_Å": {"Al1–Co(s)": [2.48], "Al1–Al(s)": [2.89], "F28–Al(s)": [1.88]}, "own_bonds_Å": {"Al1–C2": 2.0, "C2–C5": 1.53, "C5–H6": 1.16, "C5–C7": 1.53, "C5–C11": 1.53, "Al1–C15": 2.01, "C15–C18": 1.52, "C18–H19": 1.16, "C18–C20": 1.52, "C18–C24": 1.53, "Al1–F28": 1.88}, "bader_charge_e": -0.24, "bader_charges_e": {"Al1": 2.17, "C2": -0.63, "C5": 0.06, "C7": 0.02, "C11": 0.0, "C15": -0.63, "C18": 0.07, "C20": 0.02, "C24": 0.02, "F28": -0.95}, "work_function_eV": {"clean": 5.01, "with_it": 4.72}, "d_band_centre_of_the_bonded_atoms_when_clean_eV": -0.72, "largest_move_of_a_slab_atom_Å": 0.21, "wavenumbers_cm-1": "46 56 61 74 80 99 114 132 140 148 180 184 202 231 242 245 271 282 318 338 350 380 384 420 437 446 581 594 632 652 801 802 870 883 928 934 935 943 965 983 1026 1034 1098 1100 1131 1147 1148 1150 1212 1226 1236 1242 1338 1341 1359 1359 1382 1386 1416 1424 1426 1427 1437 1441 1442 1453 2218 2286 2874 2890 2900 2907 2912 2914 2927 2930 2963 2970 2974 2976 2982 2982 2988 3031", "poses_and_their_eV_above_it_on_the_structures_mesh": [["Al to 1 Al and 1 Co; F to 1 Al", 0.0], ["Al to 1 Al and 1 Co; F to 1 Al", 0.18]], "structure_Å": "Al1 0.00 0.00 2.26; C2 -1.69 0.17 3.31; H3 -2.08 1.20 3.21; H4 -1.42 0.05 4.38; C5 -2.79 -0.84 2.96; H6 -2.73 -1.04 1.82; C7 -2.59 -2.20 3.62; H8 -1.60 -2.62 3.43; H9 -3.35 -2.92 3.26; H10 -2.72 -2.10 4.71; C11 -4.19 -0.31 3.23; H12 -4.31 -0.12 4.31; H13 -4.38 0.64 2.71; H14 -4.97 -1.03 2.92; C15 1.71 0.54 3.18; H16 2.48 -0.22 2.94; H17 1.52 0.44 4.27; C18 2.24 1.93 2.90; H19 2.29 2.06 1.75; C20 1.30 3.02 3.41; H21 1.66 4.03 3.16; H22 1.21 2.96 4.50; H23 0.28 2.92 2.99; C24 3.67 2.16 3.39; H25 4.06 3.14 3.07; H26 4.35 1.38 3.00; H27 3.71 2.11 4.49; F28 0.13 -1.86 2.07; Al(s) -0.04 -2.03 0.21; Co(s) -0.07 0.44 -0.18"}, "doubts": ["Some of these results are doubtful; see the notes after them."], "notes_on_the_results": {"doubts": ["In DFT 2 of its 4 starts didn't stay whole, and the lowest of those became Al(CH3CH(CH2)CH3)F* + CH3CH(CH2)CH3*, so this minimum may be a high and short-lived one, whose energy is no guide to how strongly the face binds it."]}, "run_times": ["a search for a fragment's poses with the learned potential PET-MAD (140 atoms): 949 s on 16 vCPUs (AMD EPYC).", "relaxations with a learned potential, and not DFT (140 atoms): 35 s on one shared H100.", "rev-vdW-DF2 relaxation of a slab, 5 runs (112 to 140 atoms): 90 to 1,781 s each on 16 vCPUs (AMD EPYC, Intel Xeon).", "rev-vdW-DF2 single point on a slab, with a search for lower electronic states, 3 runs (112 to 140 atoms): 39 to 2,419 s each on 16 vCPUs (AMD EPYC, Intel Xeon).", "r²SCAN+rVV10 single point on a slab, with a search for lower electronic states, 2 runs (112 to 140 atoms): 182 to 229 s each on 16 vCPUs (AMD EPYC).", "optB88-vdW single point on a slab, with a search for lower electronic states, 2 runs (112 to 140 atoms): 49 to 59 s each on 16 vCPUs (AMD EPYC).", "RPBE single point on a slab, with a search for lower electronic states, 2 runs (112 to 140 atoms): 37 to 147 s each on 16 vCPUs (AMD EPYC, Intel Xeon).", "rev-vdW-DF2 force constants of an adsorbate by finite differences in the DFT code, 5 runs (140 atoms): 816 to 3,074 s each on 16 vCPUs (AMD EPYC, Intel Xeon)."]}